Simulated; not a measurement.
{"formula": "V2RhIr", "space_group": "Cmmm", "property": "electric field gradients and quadrupole couplings", "method": {"name": "r²SCAN", "program": "dft", "known_error": "These runs use the DFT code's usual PAW data, as the ground state did."}, "notes": ["The gradients are for atoms at rest. Vzz is the tensor's principal value of largest size. A coupling is the size of eQVzz/h, for the isotope's tabulated quadrupole moment Q (Stone, IAEA, INDC(NDS)-0833, 2021).", "Spin–orbit coupling is left out, which can move the gradients at and beside Ir. In our tests it moved some heavy elements' by next to nothing, and Bi's in Bi₂Se₃ by over half.", "The remaining notes are on the crystal's structure and ground state.", "r²SCAN can give a metal moments that are too large, or that the real one lacks, and can choose the wrong order."], "caution": "Some of these results are doubtful; see the notes after them.", "structure": {"cell": {"a": 5.486, "b": 7.226, "c": 2.746}, "sites": [["V", "4e", 0.25, 0.25, 0], ["Rh", "2c", 0.5, 0, 0.5], ["Ir", "2d", 0, 0, 0.5]], "relaxed_in": "r²SCAN", "starting_structure": "a calculated one from the Alexandria database"}, "values": {"sites": {"V": {"Vzz_1e21_V_per_m2": 1.85, "asymmetry": 0.65, "isotope": "51V", "quadrupole_coupling_size_MHz": 2.32, "highest_NQR_line_MHz": 0.476}, "Rh": {"Vzz_1e21_V_per_m2": 4.11, "asymmetry": 0.77}, "Ir": {"Vzz_1e21_V_per_m2": 8.2, "asymmetry": 0.9, "Vzz_axis": "along b", "isotope": "191Ir", "quadrupole_coupling_size_MHz": 162, "highest_NQR_line_MHz": 91.3}}}, "ground_state": {"method": "r²SCAN", "program": "dft", "energy_above_hull_meV_per_atom": 39, "magnetic_order": "antiferromagnetic"}, "notes_on_the_results": {"notes": ["By Löwdin's projections in the DFT code, Ir's d orbitals hold 7.94 electrons, and dxy + dx²−y² − (dxz + dyz)/2 − dz² is 0.00, with z along the axis of Vzz. These counts move charge from anions to cations, so they compare only between sites with like neighbours, and to about 0.03 electron. A positive imbalance makes Vzz more positive, but uneven p orbitals, which aren't counted, often outweigh it.", "The gradient at Ir is less sure than the known error says.", "At V and Rh, a coarser mesh of k-points may change the gradient by up to a quarter, or by 0.04 × 10²¹ V/m² where it is small.", "The gradients are those of the magnetic state, whose order, uneven filling of the orbitals or slight distortion can give a site a gradient or an asymmetry that the structure's symmetry forbids. Where it makes a site's atoms differ, the largest is given. Vzz runs from +3.87 to +4.11 at Rh. An NQR line leaves out the hyperfine field of that order, which would split it.", "Where the asymmetry is near 1, Vzz's sign and axis say little.", "The remaining notes are on the crystal's structure and ground state.", "In its magnetic order, a distortion shifts atoms by up to 0.01 Å, which is averaged out in the structure that is given."]}, "run_times": {"this_property": ["r²SCAN single point with electric field gradients (16 atoms, 864 k-points, spin-polarised): 2.3 min on 16 vCPUs (Intel Xeon).", "r²SCAN single point with electric field gradients on a coarser k-mesh as a check (16 atoms, 432 k-points, spin-polarised): 1.8 min on 16 vCPUs (Intel Xeon).", "r²SCAN single point (16 atoms, 936 k-points, spin-polarised): 2.8 min on 16 vCPUs (Intel Xeon).", "Together these used 1.8 vCPU-hours."]}}